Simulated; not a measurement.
{"formula": "AgGaIBr3", "space_group": "P1", "property": "relaxed structure and formation energy", "method": {"name": "r²SCAN+rVV10", "program": "dft"}, "notes": ["A learned potential took the relaxation's first steps, and DFT finished it. No distortion of lower symmetry was looked for, except any that an order of spins or orbitals brings, so the crystal may be unstable against one.", "The values with spin–orbit coupling rest on a further run, with no atom moved. All the others leave it out.", "The hull is built from a list of measured and predicted phases of these elements, in the same method. Most of those were relaxed by a learned potential and then loosely by DFT, which in a few left the potential's cell as it was.", "In our tests the cohesive energies of 22 transition metals missed by 0.4 eV per atom on average, and a compound carries its elements' errors in proportion.", "A label such as Br1 counts that element's sites, in the structure's order.", "Our list of phases has no other structure of this formula, so none was compared.", "r²SCAN+rVV10 puts Cu's and Ag's filled d levels too high, so such a compound's gap is typically 1 to 2 eV too narrow, and can close.", "With spin–orbit coupling a gap in r²SCAN+rVV10 is usually too narrow, so it needn't be nearer the real one than the gap without."], "values": {"formation_energy_eV_per_atom": -0.696, "energy_above_hull_meV_per_atom": 1, "cohesive_energy_eV_per_atom": 2.71, "band_gap_eV": 2.99, "gap_is_direct": true, "least_direct_gap_eV": 2.99, "density_g_per_cm3": 4.57, "volume_Å3_per_atom": 32.99, "magnetic_order": "none", "formation_energy_with_spin_orbit_eV_per_atom": -0.69, "band_gap_with_spin_orbit_eV": 2.86, "least_direct_gap_with_spin_orbit_eV": 2.86, "dimensions_of_bonding": 3, "is_polar": true, "nearest_neighbours_Å": {"Ga–Br": 2.35, "Ga–I": 2.55, "Ag–Br": 2.69}, "neighbours": {"Ag": "3 Br (1 at 2.69 and 2 at 2.71 Å) and 1 I at 2.77 Å [AgBr₃I tetrahedron, angles 102 to 119°]", "Ga": "3 Br at 2.35 Å and 1 I at 2.55 Å [GaBr₃I tetrahedron]", "I": "1 Ga at 2.55 Å and 1 Ag at 2.77 Å (Ga–I–Ag 103°)", "Br1": "1 Ga at 2.35 Å and 1 Ag at 2.71 Å (Ga–Br–Ag 107°)", "Br2": "1 Ga at 2.35 Å and 1 Ag at 2.69 Å (Ga–Br–Ag 104°)", "Br3": "1 Ga at 2.35 Å and 1 Ag at 2.71 Å (Ga–Br–Ag 107°)"}, "shortest_distances_of_other_pairs_Å": {"Ag–Ga": 3.97}, "lowest_mixture_of_other_formulas": [{"formula": "GaBr3", "space_group": "P2_1/c", "share_of_atoms": 0.667, "formation_energy_eV_per_atom": -0.912, "structure_is_from": "the Materials Project"}, {"formula": "AgI", "space_group": "P6_3mc", "share_of_atoms": 0.333, "formation_energy_eV_per_atom": -0.269, "structure_is_from": "the Materials Project"}], "energy_above_that_mixture_meV_per_atom": 1}, "structure": {"cell": {"a": 6.004, "b": 5.987, "c": 6.795, "alpha": 113.6, "beta": 114.41, "gamma": 91.96}, "sites": [["Ag", "1a", 0, 0, 0], ["Ga", "1a", 0.2577, 0.7558, 0.4979], ["I", "1a", 0.8548, 0.4097, 0.249], ["Br", "1a", 0.1723, 0.1188, 0.7347], ["Br", "1a", 0.3896, 0.852, 0.2535], ["Br", "1a", 0.5792, 0.6228, 0.7349]], "relaxed_in": "r²SCAN+rVV10", "before_relaxation": {"source": "a calculated one from the Open Quantum Materials Database", "space_group": "P1", "cell": {"a": 6.197, "b": 6.235, "c": 7.117, "alpha": 114.02, "beta": 115.51, "gamma": 90.35}, "sites": [["Ag", "1a", 0, 0, 0], ["Ga", "1a", 0.257, 0.7511, 0.5013], ["I", "1a", 0.8706, 0.4067, 0.2542], ["Br", "1a", 0.1649, 0.0992, 0.7348], ["Br", "1a", 0.3771, 0.8497, 0.2645], ["Br", "1a", 0.5881, 0.6308, 0.7377]]}}, "notes_on_the_results": {"notes": ["Through its 1 I and 3 Br, Ag shares corners with 4 Ga. Through its 1 I and 3 Br, Ga shares corners with 4 Ag.", "The formation energy is relative to fcc Ag, α-Ga, solid I₂ and solid Br₂.", "No moments survive from a start with parallel spins.", "The band gap is direct, at Γ. The valence bands are as high at the zone-boundary point k = (0.5, 0.5, −0.5), to within 0.01 eV. Here k is in the reciprocal axes of the conventional cell."], "on_the_method": {"known_error": "On compounds with a large volume per atom in our tests, it missed measured formation enthalpies by 0.06 eV per atom and volumes by 1.7% on average. Its competing phases and elements may have used any of our builds. Put on one zero, their energies agreed within 0.13 meV per atom in nine of ten, but about one magnetic run in fifty ended in another state."}}, "run_times": {"relaxation_and_ground_state": ["The learned potential PET-MAD, first guess at the structure, which DFT may not use (6 atoms): 12 s on 4 vCPUs (Intel Xeon).", "r²SCAN+rVV10 single point, 2 runs (6 atoms): 7 s (36 k-points) and 15 s (48 k-points, spin-polarised) on 4 vCPUs (AMD EPYC).", "r²SCAN+rVV10 single point (6 atoms, 216 k-points): 8 s on 16 vCPUs (AMD EPYC).", "r²SCAN+rVV10 relaxation (6 atoms, 48 k-points, 8 steps): 25 s on 16 vCPUs (Intel Xeon).", "r²SCAN+rVV10 single point with band energies (6 atoms, 4×4×4 k-mesh, bands at 196 k-points): 9 s on 16 vCPUs (AMD EPYC).", "r²SCAN+rVV10 single point with band energies (6 atoms, 4×4×4 k-mesh, bands at 29 k-points): 12 s on 4 vCPUs (AMD EPYC).", "r²SCAN+rVV10+SOC single point with band energies, 2 runs (6 atoms, 36 k-points): 6 s (bands at 12 k-points) and 11 s (with a search for the band edges over many further k-points) on 16 vCPUs (AMD EPYC).", "Together these used 19 vCPU-minutes."]}}